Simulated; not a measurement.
{"formula": "Ba2TiS4", "space_group": "P2_1/m", "property": "point defect", "of": {"defect": "interstitial S"}, "method": {"name": "HSE06 supercell at one k-point, with the atoms held where r²SCAN+rVV10 left them after a search in PBEsol, and corrected for its size", "program": "VASP 6.6.1, with our DFT code for the band gap and the permittivities, and pydefect 0.10.1 for the correction"}, "notes": ["Charges from +2 to −2 were calculated, in a supercell of 56 atoms whose images lie 11.5 Å apart. There, at one mean-value k-point, away from Γ, VASP relaxed 16 defect structures with PBEsol, and then, with r²SCAN+rVV10, the best at each charge that the defect held. A relaxation stops, often at its first step in the second functional, once it is predicted to gain under 4 meV more in the first or 8 meV in the second, and that gain is counted. One that runs out of steps may have up to 50 meV left. The size correction (after Kumagai and Oba) uses a static permittivity of 9.8 to 15.8 by axis.", "VASP then ran HSE06 on six of the defect's structures and on the perfect cell, with the atoms held. Those are the states that were stable in r²SCAN or might become so, and the hybrid hasn't tested any other charge. The valence-band top is the perfect cell's highest level, moved by r²SCAN's step from its k-point to the true top, and the gap of 3.3 eV is HSE06's by our DFT code.", "Only its likeliest places were calculated, so a lower one may have been missed. Only the nearest neighbours are listed, so longer bonds may be left out.", "The remaining notes are on the crystal's structure and ground state.", "The gap in r²SCAN+rVV10 is typically 20 to 30% too narrow, by our tests."], "caution": "Some of these results are doubtful; see the notes after them.", "values": {"host_band_gap_eV": 3.3, "stable_charges": [2, 0, -2], "transition_levels": [{"charges": "+2/0", "above_valence_band_eV": 0.36, "below_conduction_band_eV": 2.94}, {"charges": "0/-2", "above_valence_band_eV": 2.68, "below_conduction_band_eV": 0.62}]}, "structure": {"cell": {"a": 6.809, "b": 6.763, "c": 8.972, "beta": 109.54}, "sites": [["Ba", "2e", 0.2054, 0.25, 0.0388], ["Ba", "2e", 0.299, 0.25, 0.5794], ["Ti", "2e", 0.791, 0.25, 0.2116], ["S", "2e", 0.5777, 0.25, 0.3582], ["S", "2e", 0.63, 0.25, 0.9462], ["S", "4f", -0.0097, 0.0059, 0.7241]], "relaxed_in": "r²SCAN+rVV10", "starting_structure": "a calculated one from the Alexandria database"}, "ground_state": {"method": "r²SCAN+rVV10", "program": "our DFT code", "energy_above_hull_meV_per_atom": 0, "magnetic_order": "none"}, "notes_on_the_results": {"notes": ["As the Fermi level rises through the gap, the defect's charge goes from +2 to 0, then −2. (+2/0) lies 0.36 eV above the valence-band top and 2.94 eV below the conduction-band bottom. It takes more than one electron at once (negative U), and there the charge +1 lies 0.43 eV higher. (0/−2) lies 2.68 eV above the valence-band top and 0.62 eV below the conduction-band bottom. It takes more than one electron at once (negative U), and there the charge −1 lies 0.24 eV higher.", "Counting from the valence-band top, the study from r²SCAN+rVV10's energies, in the same gap, has (+2/0) at 0.28 eV; (0/−2) at 2.64 eV.", "At a charge of −2, it has 2 Ti at 2.44 to 2.57 Å, 1 S at 2.93 Å and 3 Ba at 2.98 to 3.22 Å, and one S atom has moved 1.1 Å away from it. At a charge of 0, it has 1 S at 2.11 Å and 1 Ti at 2.46 Å, and one S atom has moved 0.9 Å away from it. At a charge of +2, it has 2 S at 2.11 to 2.18 Å, and one S atom has moved 1.0 Å towards it.", "In the study in r²SCAN, the last hole at a charge of +2 is bound hardly more deeply, if at all, than one that traps itself in the perfect crystal, which gains perhaps 0.19 eV with its self-interaction avoided. So it may belong or pass to the host, and that charge may not be stable. HSE06 often makes so wide a gap too narrow, by a few tenths of an eV or, in the widest, by over 2 eV, so levels may lie further from one edge or both than is given, and one just inside the true gap may be missed.", "Another form of this crystal is 3 meV per atom lower, so this one may be unstable to a distortion that this supercell can't hold."], "on_the_method": {"known_error": "This sort of defect wasn't checked systematically, but donors' levels deeper than 0.1 eV were 0.3 eV from measured ones on average, and anion vacancies' 0.5 eV."}}, "run_times": {"this_property": ["Our DFT code, r²SCAN single point, 2 runs (14 atoms): 12 s (24 k-points) and 25 s (96 k-points) on 4 vCPUs (AMD EPYC).", "Our DFT code, r²SCAN single point with band energies, 3 runs (14 atoms, 24 k-points): from 9 s (bands at 50 k-points) to 17 s (bands at 86 k-points) on 16 vCPUs (AMD EPYC), summing to 36 s.", "Our DFT code, r²SCAN single point with band energies (14 atoms, 24 k-points, bands at 10 k-points): 15 s on 4 vCPUs (AMD EPYC).", "Our DFT code, HSE06 single point with band energies (14 atoms, 24 k-points, bands at 3 k-points): 2.7 min on 16 vCPUs (AMD EPYC).", "Our DFT code, r²SCAN single point with band energies (14 atoms, 72 k-points, bands at 4 k-points): 21 s on 4 vCPUs (Intel Xeon).", "Our DFT code, r²SCAN DFPT Γ-point phonons, permittivity and Born charges with their ground state (14 atoms, 40 k-points, further k-points of its own for the field's response): 42 s on 16 vCPUs (AMD EPYC).", "pydefect, finite-size charge corrections, 27 runs: 2 to 4 s each on 4 vCPUs, summing to 62 s.", "Its runs, timed or not, include those on the perfect crystal, and the semilocal search for the defect's structures."]}}